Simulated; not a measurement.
{"formula": "SrZn2O3", "space_group": "Immm", "property": "spin–orbit splittings at the band edges", "method": {"name": "r²SCAN with spin–orbit coupling", "program": "dft", "known_error": "In our tests on 11 semiconductors with no atom heavier than tellurium, r²SCAN's split-off energies were typically 5% under the measured ones (in Carrier and Wei, arXiv:cond-mat/0403409), while its gaps are usually too narrow, and its spin splittings have had only one test against measurement (Sakano et al., arXiv:1205.3005)."}, "notes": ["The bands, and so the gap, were made self-consistent with spin–orbit coupling, with no atom moved.", "The crystal has an inversion, which with time reversal keeps every level twofold, so no band's spins are split.", "Coordinates of k are in the reciprocal axes of the conventional cell.", "The remaining notes are on the crystal's structure and ground state.", "The gap of an oxide of Zn, Cd, In or tetravalent Sn in r²SCAN is often half the real one."], "values": {"r²SCAN_gap_without_the_coupling_eV": 1.87, "r²SCAN_gap_with_the_coupling_eV": 1.87, "valence_top_at": "zone-boundary point k = (0.5, 0.5, 0)", "conduction_bottom_at": "Γ", "valence_spin_splitting_meV": 0, "valence_spin_splitting_coefficient_α_eV_Å": 0, "conduction_spin_splitting_meV": 0, "conduction_spin_splitting_coefficient_α_eV_Å": 0}, "structure": {"cell": {"a": 3.322, "b": 4.261, "c": 10.431}, "sites": [["Sr", "2a", 0, 0, 0], ["Zn", "4i", 0, 0, 0.3119], ["O", "2c", 0.5, 0.5, 0], ["O", "4j", 0.5, 0, 0.1986]], "relaxed_in": "r²SCAN", "starting_structure": "a calculated one from the Open Quantum Materials Database"}, "ground_state": {"method": "r²SCAN", "program": "dft", "energy_above_hull_meV_per_atom": 33, "magnetic_order": "none"}, "notes_on_the_results": {"notes": ["Without the coupling, neither edge is a threefold level that lies clear of the other bands, so no split-off energy is given."]}, "run_times": {"this_property": ["r²SCAN+SOC single point with band energies (6 atoms, 144 k-points, with a search for the band edges): 11 s on 16 vCPUs (AMD EPYC)."]}}